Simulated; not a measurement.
{"property": "segregation of a dopant, solute or vacancy to a planar fault", "host": "Ag", "host_structure": "fcc", "fault": "coherent twin boundary on (1 1 1)", "guest": "Ni on a site of Ag", "series": ["Guests on sites of Ag at the coherent twin boundary on (1 1 1) in fcc Ag"], "definition": "A segregation energy is that of the cell with the guest at a site, less that with it at the reference, 7.1 Å from the fault's middle. A negative one means that the fault binds the guest.", "method": "r²SCAN, with plane waves and PAW, in a fixed periodic cell of 168 sites, in which the faults lie 17 Å apart and the guest 10.1 Å from its images. The learned potential PET-MAD, which knows no charge, relaxed 12 starts, with the guest or its neighbours pushed off each site. r²SCAN relaxed every atom, from each ideal site, keeping each start's symmetry. The plane waves faded out smoothly about a cutoff of 480 eV, with Gaussian smearing of 0.2 eV, and energies are taken to zero width. It was relaxed on 4×4×1 k-points, and its energy is on 6×6×2. The DFT code's search for lower electronic states ran on each final structure, on the coarser mesh, and included magnetic ones. PBEsol and RPBE repeated the main sites as single points on r²SCAN's structures, at 360 and 360 eV. The structures were scaled by 0.988 for PBEsol and 1.026 for RPBE, which brings the pure host to that functional's own volume. There is no spin–orbit coupling, and no vibration or temperature. Neighbours are listed out to 3.54 Å, or to 1.22 times the nearest one's distance if that is more.", "known_errors": "No segregation energy has been checked directly. The changes that they imply in an intrinsic fault's energy missed their check against four measured alloys of Cu and Ag, with 5 to 10% of solute: all fell, as measured, but the median error was 75% (8 mJ/m²), and the three of Cu fell too far. Wider or longer cells, or denser k-meshes, moved the energies of ten substitutional solutes in nonmagnetic elemental metals by 0.005 eV (5%) on average, and at most by 0.02. Larger cells weren't tried in compounds. A search with three times the starts and no symmetry changed one of 13 cases drawn at random, none of them an interstitial, by over 0.01 eV. That was Ni in TiN, by 0.06, which can leave its site in several directions. A metal's expansion is an estimate, corrected by the finer mesh's stress and a guessed stiffness, and can differ by 0.05 Å from its relaxed structure's.", "segregation_energy_on_the_site_nearest_the_fault's_middle_eV": {"r2SCAN": 0.02, "PBEsol": 0.026, "RPBE": 0.015}, "agreement": "The methods agree on the sign. They span 0.011, or 54% of their mean size.", "lowest_site_near_the_fault": {"height_ang": -2.37, "segregation_energy_eV": {"r2SCAN": 0.011, "PBEsol": 0.014, "RPBE": 0.008}}, "sites": [{"height_ang": 0.0, "segregation_energy_eV": {"r2SCAN": 0.02, "PBEsol": 0.026, "RPBE": 0.015}, "r2SCAN": {"without_the_guest": {"stacking": "hexagonal", "neighbours_ang": "12 Ag at 2.905", "bader_charge_e": 0.0}, "neighbours_ang": "6 Ag at 2.839, 6 Ag at 2.846", "move_off_the_site_ang": 0.0, "bader_charge_e": 0.05, "segregation_on_the_coarser_mesh_eV": 0.014}}, {"height_ang": -2.37, "segregation_energy_eV": {"r2SCAN": 0.011, "PBEsol": 0.014, "RPBE": 0.008}, "r2SCAN": {"without_the_guest": {"stacking": "cubic", "neighbours_ang": "12 Ag at 2.904", "bader_charge_e": 0.0}, "neighbours_ang": "3 Ag at 2.831, 9 Ag at 2.845", "move_off_the_site_ang": 0.01, "bader_charge_e": 0.06, "segregation_on_the_coarser_mesh_eV": 0.009}}, {"height_ang": -4.75, "segregation_energy_eV": {"r2SCAN": 0.0}, "r2SCAN": {"without_the_guest": {"stacking": "cubic", "neighbours_ang": "12 Ag at 2.903", "bader_charge_e": 0.0}, "neighbours_ang": "6 Ag at 2.836, 6 Ag at 2.846", "move_off_the_site_ang": 0.0, "bader_charge_e": 0.06, "segregation_on_the_coarser_mesh_eV": 0.001}}, {"height_ang": -7.12, "role": "the reference", "stands_at_eV": 0.0, "r2SCAN": {"without_the_guest": {"stacking": "cubic", "neighbours_ang": "12 Ag at 2.903", "bader_charge_e": 0.0}, "neighbours_ang": "6 Ag at 2.836, 6 Ag at 2.847", "move_off_the_site_ang": 0.0, "bader_charge_e": 0.06}}], "change_in_the_fault's_energy_for_each_percent_of_those_sites_mJ_per_m2": {"about": "It's an estimate for dilute guests spread at random, with no segregation. One part sums the energies on the 3 atomic planes of Ag nearest the fault, and is uncertain by about 0.3, from the reference alone. The other is from the clean fault's energies in the DFT code under biaxial strains of ±2%, as each per cent changes the lattice by −0.139%, taken as alike along all axes.", "r2SCAN": 0.8, "its_parts": {"from_the_sites": 0.9, "from_the_lattice": -0.1}}, "relaxation_volume_at_the_reference_from_the_cell's_pressure_r2SCAN_ang3": -7.2, "clean_fault_r2SCAN": {"energy_mJ_per_m2": 9.2, "expansion_along_the_normal_ang": 0.01, "volume_for_each_site_ang3": 17.31}, "perfect_crystal_r2SCAN": {"space_group": "Fm-3m (225)", "unstrained_cell_to_which_the_indices_refer": {"a_ang": 4.105, "b_ang": 4.105, "c_ang": 4.105, "alpha": 90.0, "beta": 90.0, "gamma": 90.0}, "bulk_modulus_at_fixed_shape_and_sites_GPa": 103}, "structures_r2SCAN": {"about": "The atoms are those nearest the guest, in Å from it, with z along the fault's normal.", "cell_ang": [[8.708, -5.028, 0.0], [0.0, 10.055, 0.0], [0.0, 0.0, 33.204]], "at_a_height_of_0.0_ang": ["Ni 0.000 0.000 0.000", "Ag 1.421 0.820 -2.317", "Ag 1.421 0.820 2.317", "Ag 0.000 -1.641 -2.317", "Ag 0.000 -1.641 2.317", "Ag -1.421 0.820 -2.317", "Ag -1.421 0.820 2.317", "Ag 1.417 2.468 0.000", "Ag 2.846 -0.006 0.000", "Ag -1.428 -2.461 0.000", "Ag 1.428 -2.461 0.000", "Ag -2.846 -0.006 0.000", "Ag -1.417 2.468 0.000", "Ag -2.913 -1.682 -2.370", "Ag -2.913 -1.682 2.370", "Ag 2.913 -1.682 -2.370", "Ag 2.913 -1.682 2.370", "Ag 0.000 3.363 -2.370", "Ag 0.000 3.363 2.370", "Ag -1.450 -0.837 -4.719", "Ag -1.450 -0.837 4.719", "Ag 1.450 -0.837 -4.719", "Ag 1.450 -0.837 4.719", "Ag 0.000 1.675 -4.719", "Ag 0.000 1.675 4.719", "Ag 2.891 3.347 -2.361", "Ag 2.891 3.347 2.361", "Ag 4.344 0.830 -2.361", "Ag 4.344 0.830 2.361", "Ag -1.453 -4.177 -2.361"], "at_the_reference": ["Ni 0.000 0.000 0.000", "Ag 1.421 0.820 -2.313", "Ag -1.421 -0.820 2.314", "Ag 1.421 -0.820 2.314", "Ag 0.000 -1.640 -2.313", "Ag 0.000 1.640 2.314", "Ag -1.421 0.820 -2.313", "Ag 1.423 2.465 0.000", "Ag 2.847 0.000 0.000", "Ag -1.423 -2.465 0.000", "Ag 1.423 -2.465 0.000", "Ag -2.847 0.000 0.000", "Ag -1.423 2.465 0.000", "Ag -2.912 -1.681 -2.365", "Ag 2.912 -1.681 -2.365", "Ag 0.000 3.363 -2.365", "Ag 2.912 1.681 2.366", "Ag 0.000 -3.363 2.366", "Ag -2.912 1.681 2.366", "Ag 1.450 0.837 4.716", "Ag -1.450 -0.837 -4.715", "Ag 0.000 -1.675 4.716", "Ag 1.450 -0.837 -4.715", "Ag -1.450 0.837 4.716", "Ag 0.000 1.675 -4.715", "Ag 2.891 3.347 -2.357", "Ag 4.344 0.831 -2.357", "Ag -1.453 -4.177 -2.357", "Ag 1.453 -4.177 -2.357", "Ag -4.344 0.831 -2.357"]}, "run_times": ["r²SCAN relaxation of the perfect crystal, in the DFT code (1 atoms): 11 s on 8 vCPUs (AMD EPYC).", "r²SCAN relaxation of a fault, with single points of it and of the perfect crystal, in the DFT code (14 atoms): 282 s on 16 vCPUs (AMD EPYC).", "a search of a guest's sites and forms on the learned potential PET-MAD (168 atoms): 54 s on 16 vCPUs (Intel Xeon).", "r²SCAN runs of the wide cell without a guest, in the DFT code, 2 runs (168 atoms): 140 to 309 s each on 16 vCPUs (AMD EPYC, AMD EPYC 9755).", "r²SCAN relaxation and single point of a guest at one site, in the DFT code, 2 runs (168 atoms): 2,986 to 3,955 s each on 16 vCPUs (Intel Xeon, Intel Xeon 6975P-C).", "r²SCAN relaxation and single point of a guest at one site, in the DFT code, 2 runs (168 atoms): 73 to 93 s each on one H100.", "PBEsol search for the perfect crystal's volume, in the DFT code (1 atoms): 5 s on 8 vCPUs (AMD EPYC).", "PBEsol single points on r²SCAN's structures, in the DFT code, 3 runs (168 atoms): 1,046 to 2,427 s each on 16 vCPUs (Intel Xeon).", "RPBE search for the perfect crystal's volume, in the DFT code (1 atoms): 6 s on 8 vCPUs (AMD EPYC).", "RPBE single points on r²SCAN's structures, in the DFT code, 3 runs (168 atoms): 1,229 to 2,930 s each on 16 vCPUs (Intel Xeon)."]}